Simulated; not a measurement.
{"formula": "MnCoB2", "space_group": "Pmc2_1", "property": "Bader charges", "method": {"name": "r²SCAN, with Bader's analysis of the density", "program": "our DFT code", "known_error": "In our tests on over 100 crystals, our DFT code's and VASP's mean charges of an element differed by 0.01 e in the median, and by about 0.3 e at most, in perchlorates, where our DFT code's match a calculation with all the electrons."}, "notes": ["Sites are numbered by element in the order of the structure's list, and are given only where an element's atoms differ by 0.05 e or more.", "A Bader charge is not an oxidation state: in a salt it's usually smaller, and in an alloy it also counts how the atoms share the space.", "Our own script averages the atoms' charges, and gives any maximum of the density on a bond between two like atoms of a non-metal or metalloid to those atoms.", "Electrons between the atoms, as in an electride, count as an atom's unless the density has a maximum there.", "The remaining notes are on the crystal's structure and ground state.", "r²SCAN puts the magnetic metals Cr, Fe and Co too low in energy beside many of their compounds, so one that has been made can seem unstable, most of all where that element is among its competing phases.", "r²SCAN can give a metal moments that are too large, or that the real one lacks, and can choose the wrong order."], "values": {"mean_charges_e": {"Mn": 0.78, "Co": 0.22, "B": -0.5}, "charges_of_unlike_sites_e": {"B1": -0.45, "B2": -0.55}, "mean_basin_volumes_Å3": {"Mn": 8.5, "Co": 9.2, "B": 7.2}}, "structure": {"cell": {"a": 2.977, "b": 3.974, "c": 5.427}, "sites": [["Mn", "2a", 0, 0.1251, 0], ["Co", "2b", 0.5, 0.3656, 0.3579], ["B", "2a", 0, 0.3782, 0.646], ["B", "2b", 0.5, 0.1424, 0.7121]], "relaxed_in": "r²SCAN", "starting_structure": "a calculated one from the Materials Project"}, "ground_state": {"method": "r²SCAN", "program": "our DFT code", "energy_above_hull_meV_per_atom": 63, "magnetic_order": "ferromagnetic"}, "notes_on_the_results": {"notes": ["The remaining notes are on the crystal's structure and ground state.", "Another structure of this formula, one from OQMD in space group Pmn2_1, lies 20 meV per atom below the crystal."]}, "run_times": {"this_property": ["Our DFT code, r²SCAN single point with Bader charges (8 atoms, 1,296 k-points, spin-polarised): 40 s on 16 vCPUs (AMD EPYC)."]}}